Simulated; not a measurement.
{"formula": "Dy4FeGa12", "space_group": "Im-3m", "property": "plasma frequency and Fermi velocity", "method": {"name": "r²SCAN", "program": "Our DFT code and BoltzTraP2 26.3.1", "known_error": "In our tests on 28 metals, its plasma frequencies missed the measured ones by 13% in the median and were mostly too high, most of all in the magnets Fe and FeSn, at 1.7 and 2.6 times the measured."}, "notes": ["BoltzTraP2 interpolated the bands from 1140 irreducible k-points. The sums over the Fermi surface are at 300 K, without spin–orbit coupling. The plasma frequency is Drude's, unscreened. All electrons are taken to have one mean free path λ, which isn't calculated. Correlations that make electrons heavier are left out.", "These are the figures of the magnetic order that is given, and can change much with that order.", "The remaining notes are on the crystal's structure and ground state.", "Dy is calculated as trivalent, with its 4f electrons held in the core, so their moment and levels are left out. Its PAW file is pslibrary's, regenerated with an added f projector that was set by agreement with VASP.", "r²SCAN puts the magnetic metals Cr, Fe and Co too low in energy beside many of their compounds, so one that has been made can seem unstable, most of all where that element is among its competing phases.", "r²SCAN can give a metal moments that are too large, or that the real one lacks, and can choose the wrong order."], "structure": {"cell": {"a": 8.526}, "sites": [["Dy", "8c", 0.25, 0.25, 0.25], ["Fe", "2a", 0, 0, 0], ["Ga", "12d", 0.25, 0, 0.5], ["Ga", "12e", 0.2895, 0, 0]], "relaxed_in": "r²SCAN", "starting_structure": "a measured one from the Crystallography Open Database"}, "values": {"plasma_frequency_eV": 4.01, "rms_fermi_velocity_1e5_m_per_s": 6.39, "resistivity_times_mean_free_path_1e-16_ohm_m2": 21.0, "spin_polarisation_of_current_percent": -23}, "ground_state": {"method": "r²SCAN", "program": "our DFT code", "energy_above_hull_meV_per_atom": 5, "magnetic_order_without_4f_moments": "ferromagnetic"}, "notes_on_the_results": {"notes": ["The mean plasma frequency is 2.49 eV for the majority spin and 3.14 eV for the minority spin, which add in squares. In these sums the two spins have 0.10 and 0.18 states per eV and atom, with root-mean-square velocities of 6.67 and 6.24 × 10⁵ m/s. With one relaxation time, the current's spin polarisation is 23%, in favour of the minority spin."]}, "run_times": {"this_property": ["Our DFT code, r²SCAN single point with band energies, 12 runs (17 atoms, 256 k-points, spin-polarised): from 16 s (bands at 20 k-points) to 99 s (bands at 570 k-points) on 16 vCPUs (AMD EPYC), summing to 12 min.", "BoltzTraP2, band interpolation and Boltzmann transport, 6 runs (17 atoms): from 8 s (12 bands, 20 irreducible k-points) to 34 s (13 bands, 1,140 irreducible k-points) on 4 vCPUs (AMD EPYC), summing to 1.7 min.", "Together these used 3.4 vCPU-hours."]}}